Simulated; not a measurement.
{"series": "Wet etching by HCl, with 3 further water molecules: MF₃–NHM(OH)₃", "what_changes": "the element M", "about": "These values are gathered from the members' own records, and the series may have further members that aren't given here. A pair of members is compared in the methods that have both. The methods disagree on it if two put it in opposite orders, each by more than any stated margin, and it's otherwise too close to tell if one is within that margin. Signs are counted likewise. A percentage is null where the mean size is within the margin. Agreement between methods doesn't show that they're right.", "quantities": [{"quantity": "the free-energy barrier at 25 °C, in kJ/mol, as the largest rise from the separate reactants, their complex or an intermediate", "methods_and_checks": ["Each cluster is a free molecule, whose name gives the bond that breaks after a dash, or as atoms 1 and 2 of its SMILES, and one step's rate isn't a film's etch rate. The functionals' values are def2-TZVPD single points by PySCF 2.15.1, in SMD water unless another continuum is named, on B3LYP-D4's structures, which a learned potential proposed, and with B3LYP-D4's vibrations. Any CCSD(T) is Psi4 1.11's DLPNO, with MP2's correction to the basis limit and ωB97M-V's solvation. The separate reactants are the cluster alone, and the etchant with its waters, each at 1 mol/L but for water, which is pure. Every method's barrier is along the path whose top is the lowest found by ωB97M-V, though it may start from a minimum beside that path, and every method's highest free energy is on that same path, which needn't be the lowest by the other methods. These calculations missed their check against measurements. ωB97M-V's barriers are 13 kJ/mol (17%) off on average for molecules in water, and order 49 of 53 clearly different pairs rightly, but its differences are about as far off as the measured ones are large. Against films' etch rates it's 27 kJ/mol (30%) off for Si, Ge and their compounds, and 44 (54%) too low for metals' oxides. It orders only 24 of 35 clear pairs of films rightly, and wrongly makes nitride faster than silica in dilute HF, and Ge slower than Si in H₂O₂.", "The etchant's parts start together, and the cost of bringing them together from a dilute bath is left out.", {"for": ["SnF₃–NHSn(OH)₃", "TiF₃–NHTi(OH)₃", "ZrF₃–NHZr(OH)₃", "HfF₃–NHHf(OH)₃"], "about": "A metal starts with at most four neighbours here, fewer than it has in many solids, and so may react far more easily than its film. Its levels include its uptake of water, which is taken to be fast, so they aren't like for like with a nonmetal's. It can take up only the case's own few waters, which it shares with any second metal, so it may still have too few."}], "members": [{"member": "GeF₃–NHGe(OH)₃", "note": "Associative. Its zero leaves out the coming together of Cl⁻ and H₃O⁺ from a dilute bath, whose free energy is +22 kJ/mol by ωB97M-V at 1 mol/L, from three waters round each. Its record lists a doubt.", "ωB97M-V": 52.0, "PBE0-D3(BJ)": 45.8, "r²SCAN-D4": 47.1, "LC-ωPBE-D3(BJ)": 51.5, "ωB97M-V in C-PCM": 53.3}, {"member": "SnF₃–NHSn(OH)₃", "note": "Binding first. Its zero leaves out the coming together of Cl⁻ and H₃O⁺ from a dilute bath, whose free energy is +22 kJ/mol by ωB97M-V at 1 mol/L, from three waters round each. Its record lists a doubt.", "ωB97M-V": 96.5, "PBE0-D3(BJ)": 90.2, "r²SCAN-D4": 98.8, "LC-ωPBE-D3(BJ)": 99.4, "ωB97M-V in C-PCM": 102.7}, {"member": "TiF₃–NHTi(OH)₃", "note": "Binding first. Its zero leaves out the coming together of Cl⁻ and H₃O⁺ from a dilute bath, whose free energy is +22 kJ/mol by ωB97M-V at 1 mol/L, from three waters round each.", "ωB97M-V": 38.0, "PBE0-D3(BJ)": 41.6, "r²SCAN-D4": 36.1, "LC-ωPBE-D3(BJ)": 45.1, "ωB97M-V in C-PCM": 35.6}, {"member": "ZrF₃–NHZr(OH)₃", "note": "Binding first. Its zero leaves out the coming together of Cl⁻ and H₃O⁺ from a dilute bath, whose free energy is +22 kJ/mol by ωB97M-V at 1 mol/L, from three waters round each.", "ωB97M-V": 63.2, "PBE0-D3(BJ)": 58.0, "r²SCAN-D4": 59.6, "LC-ωPBE-D3(BJ)": 66.6, "ωB97M-V in C-PCM": 75.3}, {"member": "HfF₃–NHHf(OH)₃", "note": "Binding first. Its zero leaves out the coming together of Cl⁻ and H₃O⁺ from a dilute bath, whose free energy is +22 kJ/mol by ωB97M-V at 1 mol/L, from three waters round each.", "ωB97M-V": 66.5, "PBE0-D3(BJ)": 60.6, "r²SCAN-D4": 61.9, "LC-ωPBE-D3(BJ)": 70.3, "ωB97M-V in C-PCM": 76.1}], "agreement": {"margin": 4.0, "all methods": {"on_each_member's_sign": {"agree": 5, "disagree": 0}, "on_each_pair's_order": {"agree": 9, "disagree": 0, "too_close_to_tell": 1}}, "PBE0-D3(BJ) against ωB97M-V": {"on_each_member's_sign": {"agree": 5, "disagree": 0}, "on_each_pair's_order": {"agree": 9, "disagree": 0, "too_close_to_tell": 1}, "mean_difference": -4.0, "mean_absolute_difference_as_percent_of_the_mean_size": 8.6, "mean_absolute_difference_in_changes_between_members_as_percent_of_their_mean_size": 15.8}, "r²SCAN-D4 against ωB97M-V": {"on_each_member's_sign": {"agree": 5, "disagree": 0}, "on_each_pair's_order": {"agree": 9, "disagree": 0, "too_close_to_tell": 1}, "mean_difference": -2.54, "mean_absolute_difference_as_percent_of_the_mean_size": 5.5, "mean_absolute_difference_in_changes_between_members_as_percent_of_their_mean_size": 13.0}, "LC-ωPBE-D3(BJ) against ωB97M-V": {"on_each_member's_sign": {"agree": 5, "disagree": 0}, "on_each_pair's_order": {"agree": 9, "disagree": 0, "too_close_to_tell": 1}, "mean_difference": 3.34, "mean_absolute_difference_as_percent_of_the_mean_size": 5.6, "mean_absolute_difference_in_changes_between_members_as_percent_of_their_mean_size": 12.2}, "ωB97M-V in C-PCM against ωB97M-V": {"on_each_member's_sign": {"agree": 5, "disagree": 0}, "on_each_pair's_order": {"agree": 9, "disagree": 0, "too_close_to_tell": 1}, "mean_difference": 5.36, "mean_absolute_difference_as_percent_of_the_mean_size": 10.0, "mean_absolute_difference_in_changes_between_members_as_percent_of_their_mean_size": 28.4}}}, {"quantity": "the path's highest free energy above the separate reactants at 25 °C, in kJ/mol", "methods_and_checks": ["Each cluster is a free molecule, whose name gives the bond that breaks after a dash, or as atoms 1 and 2 of its SMILES, and one step's rate isn't a film's etch rate. The functionals' values are def2-TZVPD single points by PySCF 2.15.1, in SMD water unless another continuum is named, on B3LYP-D4's structures, which a learned potential proposed, and with B3LYP-D4's vibrations. Any CCSD(T) is Psi4 1.11's DLPNO, with MP2's correction to the basis limit and ωB97M-V's solvation. The separate reactants are the cluster alone, and the etchant with its waters, each at 1 mol/L but for water, which is pure. Every method's barrier is along the path whose top is the lowest found by ωB97M-V, though it may start from a minimum beside that path, and every method's highest free energy is on that same path, which needn't be the lowest by the other methods. These calculations missed their check against measurements. ωB97M-V's barriers are 13 kJ/mol (17%) off on average for molecules in water, and order 49 of 53 clearly different pairs rightly, but its differences are about as far off as the measured ones are large. Against films' etch rates it's 27 kJ/mol (30%) off for Si, Ge and their compounds, and 44 (54%) too low for metals' oxides. It orders only 24 of 35 clear pairs of films rightly, and wrongly makes nitride faster than silica in dilute HF, and Ge slower than Si in H₂O₂.", "The etchant's parts start together, and the cost of bringing them together from a dilute bath is left out.", {"for": ["SnF₃–NHSn(OH)₃", "TiF₃–NHTi(OH)₃", "ZrF₃–NHZr(OH)₃", "HfF₃–NHHf(OH)₃"], "about": "A metal starts with at most four neighbours here, fewer than it has in many solids, and so may react far more easily than its film. Its levels include its uptake of water, which is taken to be fast, so they aren't like for like with a nonmetal's. It can take up only the case's own few waters, which it shares with any second metal, so it may still have too few."}], "members": [{"member": "GeF₃–NHGe(OH)₃", "ωB97M-V": 18.1, "PBE0-D3(BJ)": 16.7, "r²SCAN-D4": 15.2, "LC-ωPBE-D3(BJ)": 22.4, "ωB97M-V in C-PCM": 28.0}, {"member": "SnF₃–NHSn(OH)₃", "ωB97M-V": -118.2, "PBE0-D3(BJ)": -103.5, "r²SCAN-D4": -122.7, "LC-ωPBE-D3(BJ)": -110.3, "ωB97M-V in C-PCM": -126.3}, {"member": "TiF₃–NHTi(OH)₃", "ωB97M-V": -58.4, "PBE0-D3(BJ)": -34.9, "r²SCAN-D4": -56.3, "LC-ωPBE-D3(BJ)": -46.4, "ωB97M-V in C-PCM": -69.7}, {"member": "ZrF₃–NHZr(OH)₃", "ωB97M-V": -141.4, "PBE0-D3(BJ)": -111.0, "r²SCAN-D4": -127.7, "LC-ωPBE-D3(BJ)": -136.5, "ωB97M-V in C-PCM": -176.2}, {"member": "HfF₃–NHHf(OH)₃", "ωB97M-V": -160.5, "PBE0-D3(BJ)": -128.9, "r²SCAN-D4": -145.1, "LC-ωPBE-D3(BJ)": -155.3, "ωB97M-V in C-PCM": -203.6}], "agreement": {"margin": 4.0, "all methods": {"on_each_member's_sign": {"agree": 5, "disagree": 0}, "on_each_pair's_order": {"agree": 10, "disagree": 0}}, "PBE0-D3(BJ) against ωB97M-V": {"on_each_member's_sign": {"agree": 5, "disagree": 0}, "on_each_pair's_order": {"agree": 10, "disagree": 0}, "mean_difference": 19.8, "mean_absolute_difference_as_percent_of_the_mean_size": 20.5, "mean_absolute_difference_in_changes_between_members_as_percent_of_their_mean_size": 18.6}, "r²SCAN-D4 against ωB97M-V": {"on_each_member's_sign": {"agree": 5, "disagree": 0}, "on_each_pair's_order": {"agree": 10, "disagree": 0}, "mean_difference": 4.76, "mean_absolute_difference_as_percent_of_the_mean_size": 7.8, "mean_absolute_difference_in_changes_between_members_as_percent_of_their_mean_size": 12.8}, "LC-ωPBE-D3(BJ) against ωB97M-V": {"on_each_member's_sign": {"agree": 5, "disagree": 0}, "on_each_pair's_order": {"agree": 10, "disagree": 0}, "mean_difference": 6.86, "mean_absolute_difference_as_percent_of_the_mean_size": 6.9, "mean_absolute_difference_in_changes_between_members_as_percent_of_their_mean_size": 4.2}, "ωB97M-V in C-PCM against ωB97M-V": {"on_each_member's_sign": {"agree": 5, "disagree": 0}, "on_each_pair's_order": {"agree": 10, "disagree": 0}, "mean_difference": -17.5, "mean_absolute_difference_as_percent_of_the_mean_size": 21.6, "mean_absolute_difference_in_changes_between_members_as_percent_of_their_mean_size": 30.1}}}, {"quantity": "the free energy of the whole reaction with the neutral reagent, between separate molecules with no explicit water at 25 °C, in kJ/mol", "methods_and_checks": ["Each cluster is a free molecule, whose name gives the bond that breaks after a dash, or as atoms 1 and 2 of its SMILES, and one step's rate isn't a film's etch rate. The functionals' values are def2-TZVPD single points by PySCF 2.15.1, in SMD water unless another continuum is named, on B3LYP-D4's structures, which a learned potential proposed, and with B3LYP-D4's vibrations. Any CCSD(T) is Psi4 1.11's DLPNO, with MP2's correction to the basis limit and ωB97M-V's solvation. The separate reactants are the cluster alone, and the etchant with its waters, each at 1 mol/L but for water, which is pure.", "Against eight measured equilibria, ωB97M-V's net reactions are 28 kJ/mol (109%) too favourable for the four in which HF replaces a borate's OH, and 6 (47%) off on average for the rest."], "members": [{"member": "GeF₃–NHGe(OH)₃", "ωB97M-V": -16.1, "PBE0-D3(BJ)": -19.0, "r²SCAN-D4": -19.4, "LC-ωPBE-D3(BJ)": -11.1, "CCSD(T)": -13.5, "ωB97M-V in C-PCM": -14.9}, {"member": "SnF₃–NHSn(OH)₃", "ωB97M-V": -46.9, "PBE0-D3(BJ)": -49.8, "r²SCAN-D4": -51.1, "LC-ωPBE-D3(BJ)": -41.3, "CCSD(T)": -43.5, "ωB97M-V in C-PCM": -48.8}, {"member": "TiF₃–NHTi(OH)₃", "note": "The form of [NH2][Ti]([OH])([OH])[OH] that is used has NH₃(Ti) and O(Ti) in place of the named form's NH₂(Ti) and OH(Ti), since none was found that is clearly lower by ωB97M-V.", "ωB97M-V": -82.1, "PBE0-D3(BJ)": -83.8, "r²SCAN-D4": -88.6, "LC-ωPBE-D3(BJ)": -87.3, "CCSD(T)": -105.4, "ωB97M-V in C-PCM": -72.1}, {"member": "ZrF₃–NHZr(OH)₃", "note": "The form of [NH2][Zr]([OH])([OH])[OH] that is used has NH₃(Zr) and O(Zr) in place of the named form's NH₂(Zr) and OH(Zr), since none was found that is clearly lower by ωB97M-V.", "ωB97M-V": -75.7, "PBE0-D3(BJ)": -79.0, "r²SCAN-D4": -83.2, "LC-ωPBE-D3(BJ)": -78.0, "CCSD(T)": -94.5, "ωB97M-V in C-PCM": -58.2}, {"member": "HfF₃–NHHf(OH)₃", "ωB97M-V": -71.5, "PBE0-D3(BJ)": -71.5, "r²SCAN-D4": -73.0, "LC-ωPBE-D3(BJ)": -70.9, "CCSD(T)": -68.2, "ωB97M-V in C-PCM": -71.3}], "agreement": {"margin": 4.0, "all methods": {"on_each_member's_sign": {"agree": 5, "disagree": 0}, "on_each_pair's_order": {"agree": 8, "disagree": 1, "too_close_to_tell": 1}}, "PBE0-D3(BJ) against ωB97M-V": {"on_each_member's_sign": {"agree": 5, "disagree": 0}, "on_each_pair's_order": {"agree": 10, "disagree": 0}, "mean_difference": -2.16, "mean_absolute_difference_as_percent_of_the_mean_size": 3.7, "mean_absolute_difference_in_changes_between_members_as_percent_of_their_mean_size": 4.9}, "r²SCAN-D4 against ωB97M-V": {"on_each_member's_sign": {"agree": 5, "disagree": 0}, "on_each_pair's_order": {"agree": 10, "disagree": 0}, "mean_difference": -4.6, "mean_absolute_difference_as_percent_of_the_mean_size": 7.9, "mean_absolute_difference_in_changes_between_members_as_percent_of_their_mean_size": 9.5}, "LC-ωPBE-D3(BJ) against ωB97M-V": {"on_each_member's_sign": {"agree": 5, "disagree": 0}, "on_each_pair's_order": {"agree": 10, "disagree": 0}, "mean_difference": 0.74, "mean_absolute_difference_as_percent_of_the_mean_size": 6.4, "mean_absolute_difference_in_changes_between_members_as_percent_of_their_mean_size": 18.0}, "CCSD(T) against ωB97M-V": {"on_each_member's_sign": {"agree": 5, "disagree": 0}, "on_each_pair's_order": {"agree": 10, "disagree": 0}, "mean_difference": -6.56, "mean_absolute_difference_as_percent_of_the_mean_size": 17.6, "mean_absolute_difference_in_changes_between_members_as_percent_of_their_mean_size": 47.0}, "ωB97M-V in C-PCM against ωB97M-V": {"on_each_member's_sign": {"agree": 5, "disagree": 0}, "on_each_pair's_order": {"agree": 8, "disagree": 1, "too_close_to_tell": 1}, "mean_difference": 5.4, "mean_absolute_difference_as_percent_of_the_mean_size": 10.5, "mean_absolute_difference_in_changes_between_members_as_percent_of_their_mean_size": 30.2}}}]}